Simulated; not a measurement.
{"formula": "K2Cu2TeO6", "space_group": "C2/m", "property": "band gap", "method": {"name": "HSE06, without phonons or spin–orbit coupling, but for the values that name the coupling", "program": "dft", "known_error": "In our tests on nine magnetic oxides of copper, HSE06's gap was always wider than the measured one, by 1.4 eV on average."}, "notes": ["Whether the gap is direct is judged in the zone of the magnetic cell, which is twice as large as the crystal's primitive cell and folds its bands.", "Excitations within a partly filled d shell can absorb light far below this gap.", "That is with the moments along c, and is only an estimate, since a magnet's band edges may be other states in the two methods.", "The remaining notes are on the crystal's structure and ground state.", "r²SCAN can choose the wrong magnetic order, or give one to a crystal that really has none."], "structure": {"cell": {"a": 5.837, "b": 8.731, "c": 6.706, "beta": 112.94}, "sites": [["K", "4g", 0, 0.1816, 0], ["Cu", "4h", 0, 0.3344, 0.5], ["Te", "2c", 0, 0, 0.5], ["O", "4i", 0.2533, 0, 0.3646], ["O", "8j", 0.1818, 0.1622, 0.6883]], "relaxed_in": "r²SCAN", "starting_structure": "a calculated one, made by putting other elements into a structure from the Materials Project or the Crystallography Open Database and relaxing it with the learned potential PET-OMat"}, "values": {"band_gap_eV": 3.87, "gap_type": "indirect", "least_direct_gap_eV": 3.91, "band_gap_with_spin_orbit_eV": 3.86, "sizes_of_the_largest_moments_within_atomic_spheres_μB": {"Cu": 0.74, "O": 0.11}}, "ground_state": {"method": "r²SCAN", "program": "dft", "energy_above_hull_meV_per_atom": 16, "band_gap_eV": 1.56, "band_gap_with_spin_orbit_eV": 1.55, "magnetic_order": "antiferromagnetic"}, "notes_on_the_results": {"notes": ["The gap with spin–orbit coupling is HSE06's, less the 0.01 eV that the coupling takes from the gap in r²SCAN on this structure."]}, "run_times": {"this_property": ["HSE06 single point with band energies (22 atoms, 24 k-points, bands at 8 k-points, spin-polarised): 80 s on 16 vCPUs (Intel Xeon)."]}}